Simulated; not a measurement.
{"formula": "LiLuSiO4", "space_group": "Pnma", "property": "band gap", "method": {"name": "HSE06, without phonons or spin–orbit coupling, but for the values that name the coupling", "program": "dft"}, "notes": ["The change that spin–orbit coupling makes to the gap is from HSE06 made self-consistent with it."], "values": {"band_gap_eV": 6.61, "gap_type": "direct", "valence_top_at": "Γ", "conduction_bottom_at": "Γ", "least_direct_gap_eV": 6.61, "band_gap_with_spin_orbit_eV": 6.61, "least_direct_gap_with_spin_orbit_eV": 6.61}, "structure": {"cell": {"a": 10.702, "b": 6.198, "c": 4.881}, "sites": [["Li", "4a", 0, 0, 0], ["Lu", "4c", 0.2232, 0.25, 0.4767], ["Si", "4c", 0.4129, 0.25, 0.9149], ["O", "4c", 0.0519, 0.25, 0.7158], ["O", "4c", 0.4037, 0.25, 0.2434], ["O", "8d", 0.1621, 0.545, 0.2714]], "relaxed_in": "r²SCAN", "starting_structure": "a guess, made by putting other elements into another crystal's structure, and relaxing or resizing it with learned potentials"}, "ground_state": {"method": "r²SCAN", "program": "dft", "energy_above_hull_meV_per_atom": 0, "band_gap_eV": 5.42, "magnetic_order": "none"}, "notes_on_the_results": {"on_the_method": {"known_error": "In our tests on 19 crystals other than halides to which it gave over 6 eV, HSE06 missed the measured gap, mostly an edge of absorption, by 0.65 eV on average, and was usually too narrow."}}, "run_times": {"this_property": ["HSE06 single point with band energies (28 atoms, 18 k-points, bands at 6 k-points): 35 s on 16 vCPUs (Intel Xeon).", "r²SCAN+SOC single point with band energies (28 atoms, 16 k-points, with a search for the band edges over many further k-points): 33 s on 16 vCPUs (Intel Xeon).", "HSE06+SOC single point (28 atoms, 18 k-points): 2.6 min on 16 vCPUs (Intel Xeon).", "Together these used 60 vCPU-minutes."]}}